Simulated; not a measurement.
{"formula": "Pd8Au2In", "space_group": "C2/m", "property": "relaxed structure and formation energy", "method": {"name": "r²SCAN", "program": "dft", "known_error": "On alloys and other crystals with few anions or none in our tests, it missed measured formation enthalpies by 0.05 eV per atom and volumes by 1.5% on average. Its competing phases and elements may have used any of our builds. Put on one zero, their energies agreed within 0.13 meV per atom in nine of ten, but about one magnetic run in fifty ended in another state."}, "notes": ["A learned potential took the relaxation's first steps, and DFT finished it. No distortion of lower symmetry was looked for, except any that an order of spins or orbitals brings, so the crystal may be unstable against one.", "The values with spin–orbit coupling rest on a further run, with no atom moved. All the others leave it out.", "The hull is built from a list of measured and predicted phases of these elements, in the same method. Most of those were relaxed by a learned potential and then loosely by DFT, which in a few left the potential's cell as it was.", "In our tests the cohesive energies of 22 transition metals missed by 0.4 eV per atom on average, and a compound carries its elements' errors in proportion.", "The states at the Fermi level are averaged over about 0.1 eV.", "A label such as Pd1 counts that element's sites, in the structure's order.", "The formation energy is relative to fcc Pd (ferromagnetic in r²SCAN, unlike the real metal; the moments lower that metal by about 10 meV per Pd atom), fcc Au and tetragonal In.", "Our list of phases has no other structure of this formula, so none was compared."], "values": {"formation_energy_eV_per_atom": -0.236, "energy_above_hull_meV_per_atom": 0, "cohesive_energy_eV_per_atom": 4.06, "band_gap_eV": 0.0, "states_at_fermi_level_per_eV_per_atom": 0.8, "unenhanced_sommerfeld_coefficient_mJ_per_K2_per_mol_of_atoms": 1.9, "density_g_per_cm3": 13.04, "volume_Å3_per_atom": 15.74, "magnetic_order": "none", "formation_energy_with_spin_orbit_eV_per_atom": -0.24, "band_gap_with_spin_orbit_eV": 0.0, "states_at_fermi_level_with_spin_orbit_per_eV_per_atom": 0.78, "dimensions_of_bonding": 3, "is_polar": false, "nearest_neighbours_Å": {"Pd–Pd": 2.77, "Pd–In": 2.78, "Pd–Au": 2.79}, "neighbours": {"Pd1": "8 Pd (3 at 2.77, 3 at 2.82 and 2 at 2.84 Å), 1 In at 2.80 Å and 3 Au (2 at 2.81 and 1 at 2.85 Å) [cuboctahedron]", "Pd2": "8 Pd at 2.79 to 2.83 Å, 1 In at 2.80 Å and 3 Au (1 at 2.81 and 2 at 2.82 Å) [cuboctahedron]", "Pd3": "2 In at 2.78 Å, 7 Pd at 2.80 to 2.84 Å and 3 Au (2 at 2.82 and 1 at 2.85 Å) [cuboctahedron]", "Pd4": "9 Pd at 2.77 to 2.82 Å, 1 Au at 2.79 Å and 2 In at 2.84 Å [cuboctahedron]", "Au": "10 Pd at 2.79 to 2.85 Å and 2 Au at 2.86 Å [cuboctahedron]", "In": "12 Pd (4 at 2.78, 4 at 2.80 and 4 at 2.84 Å) [cuboctahedron]"}, "shortest_distances_of_other_pairs_Å": {"Au–In": 3.94, "In–In": 3.98}, "lowest_mixture_of_other_formulas": [{"formula": "Pd6AuIn", "space_group": "C2/m", "share_of_atoms": 0.727, "formation_energy_eV_per_atom": -0.291, "structure_is_by_analogy": true}, {"formula": "Pd3Au", "space_group": "Pm-3m", "share_of_atoms": 0.182, "formation_energy_eV_per_atom": -0.055, "structure_is_from": "the Materials Project"}, {"formula": "PdAu", "space_group": "I4_1/amd", "share_of_atoms": 0.091, "formation_energy_eV_per_atom": -0.111, "structure_is_from": "our own calculations"}], "energy_above_that_mixture_meV_per_atom": -4}, "structure": {"cell": {"a": 14.271, "b": 3.979, "c": 6.352, "beta": 106.26}, "sites": [["Pd", "4i", 0.089, 0, 0.453], ["Pd", "4i", 0.1811, 0, 0.9087], ["Pd", "4i", 0.3648, 0, 0.8211], ["Pd", "4i", 0.4547, 0, 0.2741], ["Au", "4i", 0.2737, 0, 0.3613], ["In", "2a", 0, 0, 0]], "relaxed_in": "r²SCAN", "before_relaxation": {"source": "a guess, made by putting other elements into another crystal's structure, and relaxing or resizing it with learned potentials", "space_group": "C2/m", "cell": {"a": 14.272, "b": 4.009, "c": 6.304, "beta": 105.86}, "sites": [["Pd", "4i", 0.0892, 0, 0.4539], ["Pd", "4i", 0.1806, 0, 0.9078], ["Pd", "4i", 0.3648, 0, 0.8227], ["Pd", "4i", 0.4561, 0, 0.2746], ["Au", "4i", 0.2741, 0, 0.3594], ["In", "2a", 0, 0, 0]]}}, "notes_on_the_results": {"notes": ["The relaxed crystal is itself among the listed phases, one built by analogy with a form of Pd₈Au₂Tl.", "No lower state came from starting with parallel or opposed spins."]}, "run_times": {"relaxation_and_ground_state": ["The learned potential PET-MAD, first guess at the structure, which DFT may not use (11 atoms): 13 s on 4 vCPUs (AMD EPYC).", "r²SCAN single point, 2 runs (11 atoms): 18 s (200 k-points, light settings) and 24 s (72 k-points, spin-polarised) on 4 vCPUs (AMD EPYC).", "r²SCAN single point, 12 runs (11 atoms): from 9 s to 18 s (both of those: 200 k-points, spin-polarised, light settings) on 16 vCPUs (AMD EPYC), summing to 2.7 min.", "r²SCAN relaxation, 2 runs (11 atoms): 13 s (225 k-points, 5 steps) and 22 s (560 k-points, 4 steps) on 16 vCPUs (AMD EPYC).", "r²SCAN single point with band energies (11 atoms, 240 k-points, bands at 348 k-points): 15 s on 16 vCPUs (AMD EPYC).", "r²SCAN single point with density of states (11 atoms, 135 k-points, 1,080-point k-mesh for the density of states): 9 s on 16 vCPUs (AMD EPYC).", "r²SCAN+SOC single point with density of states (11 atoms, 135 k-points, 1,080-point k-mesh for the density of states): 40 s on 16 vCPUs (AMD EPYC).", "Together these used 73 vCPU-minutes."]}}